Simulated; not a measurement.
{"step": "SiClCH3* → SiCH3* + Cl*", "face": "CoSi₂(110)", "about": "Part of a network of reactions for the thermal atomic layer deposition of CoSi2 on itself. The slab was cut from the crystal at rev-vdW-DF2's lattice (a = 5.349 Å), and is 7.6 Å thick, with its lowest 60% of atoms held and Co and Si outermost. In rev-vdW-DF2 its surface energy is 16% above that of the lowest face that was tried, (111), at chemical potentials midway between those of the film's equilibria with its two neighbouring solids. In rev-vdW-DF2's tests of this slab with Cl, CO and an adatom, a finer k-mesh than the energies' moved an energy of adsorption by up to 0.03 eV (1.8%), a wider cell (where the site was the same) by 0.02 eV (1.3%), and more held layers by 0.03 eV (1.8%), where the percentages are of those energies' mean size.", "method": "Plane-wave PAW DFT in our DFT code. rev-vdW-DF2 made the structures and vibrations, from starts that learned potentials proposed, and r²SCAN+rVV10, optB88-vdW and RPBE are single points on those structures. optB88-vdW is close kin to rev-vdW-DF2, so their agreement shows little, and RPBE has no dispersion, so it binds large fragments too weakly. A star marks what is adsorbed. Each fragment is alone in its cell on a clean face, where a film that grows is crowded and rough. Energies are electronic, with no zero-point energy unless they say so. The slab is Co30Si60, with its lowest 54 atoms held, in a cell of 1.21 nm² by 25 Å, with a dipole correction. Its k-mesh is 2×2 shifted for structures and 3×3 shifted for energies, which are extrapolated from a Gaussian smearing of 0.2 eV. Each energy had a search for lower electronic states. rev-vdW-DF2's also tested for a magnet, and the other methods have spin only where it found one. Wavenumbers are with the slab held still, so by the reduced mass the stretch of a bond to one of its atoms is too low, by up to about half where that atom is much the lighter. Reactants and products are each at their lowest found, and apart, from runs that aren't among those timed here. Atoms count as bonded within 1.22 times the sum of their covalent radii plus 0.1 Å, and hollows of different stacking aren't told apart.", "search": "The learned potential PET-MAD began 18 scans and 40 guesses with the bonds half made, and refined the lowest, which it also tried at 24 other places. Another learned potential climbed from 32 copies of the lowest tops. DFT tried 3 of the lowest paths, and a lower one may exist. Moves between sites and conformers are taken to be faster than the step. One calculator jumped between all these structures, which is the likely cause of any warning on its trajectory's energy.", "known_errors": ["Against 15 barriers of small molecules on Ru, Rh, Ir and NiAl, derived from measurements (three are those of functionals that match molecular beams, one of them RPBE), the mean absolute error was 0.41 eV (46% of the mean size) in rev-vdW-DF2, 0.50 (55%) in r²SCAN+rVV10, 0.35 (39%) in optB88-vdW and 0.16 (18%) in RPBE. On average rev-vdW-DF2 put the 7 from the gas 0.56 eV (77%) too low, the 5 splittings on the surface 0.29 eV (31%) too low and the 3 recombinations 0.28 eV (22%) too high. In rev-vdW-DF2, 29 differences between them of over 0.2 eV (0.87 on average) were 58% off, and 86% had the right sign. So rev-vdW-DF2 missed our pass mark (0.2 eV and 25%, with differences under 50% off and 85% right in sign). RPBE met it. Trends between faces are barely tested. No measured case had a halogen, a precursor or a large ligand, or was on Mo or a silicide.", "A random 162 steps were searched again on PET-MAD alone, about three times as hard and from another seed. In rev-vdW-DF2 its top was over 0.1 eV lower (about 14% of a typical barrier) in 24, and that much higher in 11. Only 10 of the lower ones were converged saddles that lead to the products, and those were at most 0.5 eV lower.", "As a test of the program alone, VASP made r²SCAN+rVV10 single points on the same structures for 1099 steps of smaller fragments without spin. Its barriers differed from our DFT code's by a mean 0.004 eV (0.6% of their mean size), and by at most 0.03."], "outcome": "The top is a saddle that was converged on DFT's forces, with a negative curvature along its mode. DFT relaxations from its two sides gave the structures before and after it. Those could stop at 0.05 eV/Å, so either may be a shelf and no true minimum.", "top_above_the_reactants_eV": {"rev-vdW-DF2": 0.23, "r²SCAN+rVV10": 0.23, "optB88-vdW": 0.33, "RPBE": 0.22, "range": "0.11 eV, 44% of their mean size (0.10 eV without RPBE)"}, "reaction_energy_eV": {"rev-vdW-DF2": -0.39, "r²SCAN+rVV10": -0.62, "optB88-vdW": -0.22, "RPBE": -0.39, "range": "0.40 eV, 99% of their mean size (0.40 eV without RPBE)", "signs": "agree"}, "rates": {"about": "By transition-state theory, at kT/h over the highest in free energy of the top and the two sides, with no tunnelling, diffusion or count of equivalent paths. Where two fragments meet, a constant is per site, and is to be multiplied by both coverages. The adsorbate's atoms vibrate harmonically on a rigid slab, with imaginary modes and those under 50 cm⁻¹ raised to that, which understates the entropy of what is loosely bound.", "°C": [200, 300, 400], "forward": {"rev-vdW-DF2_zero_point_change_to_the_top_eV": -0.02, "rev-vdW-DF2_prefactor_over_the_top_at_300_°C_per_s": "2.8e+12", "log10_rate_constant_per_s": {"rev-vdW-DF2": [10.1, 10.6, 10.9], "r²SCAN+rVV10": [10.2, 10.6, 10.9], "optB88-vdW": [9.1, 9.7, 10.2], "RPBE": [10.2, 10.7, 10.9], "range": [1.1, 1.0, 0.7], "range_without_RPBE": [1.1, 0.9, 0.7]}}, "backward": {"rev-vdW-DF2_zero_point_change_to_the_top_eV": 0.0, "rev-vdW-DF2_prefactor_over_the_top_at_300_°C_per_s": "2.5e+12", "log10_rate_constant_per_s": {"rev-vdW-DF2": [5.8, 7.0, 7.8], "r²SCAN+rVV10": [3.4, 5.0, 6.1], "optB88-vdW": [6.6, 7.6, 8.3], "RPBE": [5.9, 7.0, 7.8], "range": [3.2, 2.6, 2.2], "range_without_RPBE": [3.2, 2.6, 2.2]}}}, "in_rev-vdW-DF2": {"apart": {"SiClCH3*": "Si to 1 Co and 1 Si", "SiCH3*": "Si to 2 Co and 4 Si", "Cl*": "Cl to 1 Co and 1 Si"}, "along_the_path": {"before": {"eV_against_the_top_on_the_structures_mesh": -0.12, "parting_Si5–Cl6_Å": 2.2, "bonded": "Si to 1 Co and 2 Si; Cl to 1 Co"}, "top": {"eV_against_the_top_on_the_structures_mesh": 0.0, "parting_Si5–Cl6_Å": 2.62, "bonded": "Si to 1 Co and 4 Si; Cl to 1 Co"}, "after": {"eV_against_the_top_on_the_structures_mesh": -0.66, "parting_Si5–Cl6_Å": 4.1, "bonded": "Si to 2 Co and 4 Si; Cl to 1 Co and 1 Si"}}, "at_the_top": {"bonds_to_the_slab_Å": {"Si5–Co(s)": [2.44], "Si5–Si(s)": [2.52, 2.53, 2.88, 2.9], "Cl6–Co(s)": [2.3]}, "own_bonds_Å": {"C1–H2": 1.1, "C1–H3": 1.1, "C1–H4": 1.1, "C1–Si5": 1.88, "Si5–Cl6": 2.62}, "bader_charge_e": -0.18, "bader_charges_e": {"C1": -0.7, "H2": 0.03, "H3": 0.05, "H4": 0.05, "Si5": 0.96, "Cl6": -0.56}, "work_function_eV": {"clean": 5.09, "with_it": 4.98}, "d_band_centre_of_the_bonded_atoms_when_clean_eV": -1.17, "largest_move_of_a_slab_atom_Å": 0.22, "wavenumbers_cm-1": "105i 64 73 96 162 185 194 224 246 682 748 776 1214 1387 1389 2944 3034 3043", "structure_Å": "C1 0.00 0.00 3.13; H2 -1.03 -0.38 3.08; H3 0.02 0.96 3.65; H4 0.64 -0.71 3.66; Si5 0.63 0.23 1.37; Cl6 2.87 1.02 2.48; Co(s) 2.65 0.92 0.19; Si(s) -1.58 1.45 -0.02; Si(s) -0.36 -2.12 -0.02; Si(s) 0.75 2.34 0.01; Si(s) 2.03 -1.37 0.01"}}, "run_times": ["a search for a fragment's poses with the learned potential PET-MAD (96 atoms): 831 s on 16 vCPUs (AMD EPYC).", "a search for a step's saddles with the learned potential PET-MAD (96 atoms): 1,147 s on 16 vCPUs (AMD EPYC).", "rev-vdW-DF2 search for a saddle and its ends in our DFT code, with the learned potential PET-MAD choosing the steps, 2 runs (96 atoms): 888 to 1,228 s each on 16 vCPUs (AMD EPYC, Intel Xeon).", "rev-vdW-DF2 relaxation of a slab in our DFT code (90 atoms): 25 s on 16 vCPUs (AMD EPYC).", "rev-vdW-DF2 single point on a slab in our DFT code, with a search for lower electronic states, 3 runs (90 to 96 atoms): 59 to 470 s each on 16 vCPUs (AMD EPYC, Intel Xeon).", "r²SCAN+rVV10 single point on a slab in our DFT code, with a search for lower electronic states, 2 runs (90 to 96 atoms): 132 to 164 s each on 16 vCPUs (AMD EPYC).", "optB88-vdW single point on a slab in our DFT code, with a search for lower electronic states, 2 runs (90 to 96 atoms): 114 to 154 s each on 16 vCPUs (Intel Xeon).", "RPBE single point on a slab in our DFT code, with a search for lower electronic states, 2 runs (90 to 96 atoms): 38 to 60 s each on 16 vCPUs (AMD EPYC).", "searches for saddles and their ends with a learned potential, and not DFT (96 atoms): 27 s on one shared H100.", "rev-vdW-DF2 force constants of an adsorbate by finite differences in our DFT code (96 atoms): 975 s on 16 vCPUs (AMD EPYC)."]}